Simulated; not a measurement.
{"formula": "BiTiRuO6", "space_group": "P312", "property": "band gap", "method": {"name": "HSE06, without phonons or spin–orbit coupling", "program": "dft", "known_error": "In our one test on a magnet of a 4d or 5d metal HSE06's gap was about 2 eV wider than the measured one, and in 44 magnetic insulators of 3d metals it missed by 0.7 eV on average."}, "notes": ["Whether the gap is direct is judged in the zone of the magnetic cell, which is twice as large as the crystal's primitive cell and folds its bands.", "Spin–orbit coupling, which is left out, may narrow or close this gap.", "In our tests on 266 insulators with bismuth, it took 0.45 eV off the gap in the median, and up to 1.7.", "HSE06 with spin–orbit coupling isn't set up here for magnets.", "The remaining notes are on the crystal's structure and ground state.", "The ground state's two gaps alone don't show whether spin–orbit coupling has inverted the bands.", "The magnetic orders were compared without spin–orbit coupling, which is strong on Ru, and can change which is lowest.", "r²SCAN can choose the wrong magnetic order, or give one to a crystal that really has none."], "structure": {"cell": {"a": 5.147, "c": 4.957}, "sites": [["Bi", "1a", 0, 0, 0], ["Ti", "1d", "1/3", "2/3", 0.5], ["Ru", "1f", "2/3", "1/3", 0.5], ["O", "6l", 0.3692, 0.0012, 0.2837]], "relaxed_in": "r²SCAN", "starting_structure": "a calculated one, made by putting other elements into a structure from the Materials Project or the Crystallography Open Database and relaxing it with the learned potential PET-OMat"}, "values": {"band_gap_eV": 1.43, "gap_type": "direct", "least_direct_gap_eV": 1.43, "band_gap_with_spin_orbit_eV": null}, "ground_state": {"method": "r²SCAN", "program": "dft", "energy_above_hull_meV_per_atom": 0, "band_gap_eV": 0.73, "band_gap_with_spin_orbit_eV": 0.53, "magnetic_order": "antiferromagnetic"}, "run_times": {"this_property": ["HSE06 single point with band energies (18 atoms, 36 k-points, bands at 7 k-points, spin-polarised): 67 s on 16 vCPUs (AMD EPYC)."]}}